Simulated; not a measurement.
{"formula": "MnCoCuZn", "space_group": "F-43m", "property": "Bader charges", "method": {"name": "r²SCAN, with Bader's analysis of the density", "program": "our DFT code", "known_error": "In our tests on over 100 crystals, our DFT code's and VASP's mean charges of an element differed by 0.01 e in the median, and by about 0.3 e at most, in perchlorates, where our DFT code's match a calculation with all the electrons."}, "notes": ["A Bader charge is not an oxidation state: in a salt it's usually smaller, and in an alloy it also counts how the atoms share the space.", "Our own script averages the atoms' charges, and gives any maximum of the density on a bond between two like atoms of a non-metal or metalloid to those atoms.", "Electrons between the atoms, as in an electride, count as an atom's unless the density has a maximum there.", "The remaining notes are on the crystal's structure and ground state.", "r²SCAN puts the magnetic metals Cr, Fe and Co too low in energy beside many of their compounds, so one that has been made can seem unstable, most of all where that element is among its competing phases.", "r²SCAN can give a metal moments that are too large, or that the real one lacks, and can choose the wrong order."], "structure": {"cell": {"a": 5.818}, "sites": [["Mn", "4a", 0, 0, 0], ["Co", "4c", 0.25, 0.25, 0.25], ["Cu", "4d", 0.75, 0.75, 0.75], ["Zn", "4b", 0.5, 0.5, 0.5]], "relaxed_in": "r²SCAN", "starting_structure": "a calculated one from the Open Quantum Materials Database"}, "values": {"mean_charges_e": {"Mn": 0.54, "Co": -0.23, "Cu": -0.39, "Zn": 0.08}, "mean_basin_volumes_Å3": {"Mn": 11.3, "Co": 12.9, "Cu": 13.0, "Zn": 12.0}}, "ground_state": {"method": "r²SCAN", "program": "our DFT code", "energy_above_hull_meV_per_atom": 73, "magnetic_order": "ferromagnetic"}, "run_times": {"this_property": ["Our DFT code, r²SCAN single point with Bader charges (4 atoms, 16×16×16 k-mesh, spin-polarised): 74 s on 4 vCPUs (Intel Xeon)."]}}